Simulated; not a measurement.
{"formula": "LaNb3O9", "space_group": "C2", "property": "electric field gradients and quadrupole couplings", "method": {"name": "r²SCAN", "program": "dft", "known_error": "In our tests on 74 crystals, 83 quadrupole couplings of various elements lay typically 10% from the measured ones, and within 25% four times in five, though small ones can be far off."}, "notes": ["The gradients are for atoms at rest. Vzz is the tensor's principal value of largest size. A coupling is the size of eQVzz/h, for the isotope's tabulated quadrupole moment Q (Stone, IAEA, INDC(NDS)-0833, 2021). A site's number counts its element's sites in the structure's order.", "The remaining notes are on the crystal's structure and ground state.", "The gap in r²SCAN is typically 20 to 30% too narrow, by our tests."], "caution": "Some of these results are doubtful; see the notes after them.", "values": {"sites": {"La": {"Vzz_1e21_V_per_m2": 2.34, "asymmetry": 0.63, "isotope": "139La", "quadrupole_coupling_size_MHz": 11.6, "highest_NQR_line_MHz": 2.39}, "Nb1": {"Vzz_1e21_V_per_m2": 3.97, "asymmetry": 1.0, "isotope": "93Nb", "quadrupole_coupling_size_MHz": 30.7, "highest_NQR_line_MHz": 4.68}, "Nb2": {"Vzz_1e21_V_per_m2": 6.55, "asymmetry": 0.25, "Vzz_axis": "at 52° to its shortest bond (to O)", "isotope": "93Nb", "quadrupole_coupling_size_MHz": 50.7, "highest_NQR_line_MHz": 8.4}, "Nb3": {"Vzz_1e21_V_per_m2": -4.0, "asymmetry": 0.77, "Vzz_axis": "at 60° to its shortest bond (to O)", "isotope": "93Nb", "quadrupole_coupling_size_MHz": 31.0, "highest_NQR_line_MHz": 4.91}, "O1": {"Vzz_1e21_V_per_m2": -3.48, "asymmetry": 0.22, "isotope": "17O", "quadrupole_coupling_size_MHz": 2.16, "highest_NQR_line_MHz": 0.641}, "O2": {"Vzz_1e21_V_per_m2": 1.08, "asymmetry": 0.35, "isotope": "17O", "quadrupole_coupling_size_MHz": 0.67, "highest_NQR_line_MHz": 0.196}, "O3": {"Vzz_1e21_V_per_m2": -2.09, "asymmetry": 0.85, "isotope": "17O", "quadrupole_coupling_size_MHz": 1.29, "highest_NQR_line_MHz": 0.35}, "O4": {"Vzz_1e21_V_per_m2": -1.88, "asymmetry": 0.8, "isotope": "17O", "quadrupole_coupling_size_MHz": 1.16, "highest_NQR_line_MHz": 0.318}, "O5": {"Vzz_1e21_V_per_m2": -2.02, "asymmetry": 0.87, "isotope": "17O", "quadrupole_coupling_size_MHz": 1.25, "highest_NQR_line_MHz": 0.338}, "O6": {"Vzz_1e21_V_per_m2": -2.13, "asymmetry": 0.91, "isotope": "17O", "quadrupole_coupling_size_MHz": 1.32, "highest_NQR_line_MHz": 0.354}, "O7": {"Vzz_1e21_V_per_m2": 0.71, "asymmetry": 0.52, "isotope": "17O", "quadrupole_coupling_size_MHz": 0.437, "highest_NQR_line_MHz": 0.125}, "O8": {"Vzz_1e21_V_per_m2": 2.44, "asymmetry": 0.63, "isotope": "17O", "quadrupole_coupling_size_MHz": 1.51, "highest_NQR_line_MHz": 0.424}, "O9": {"Vzz_1e21_V_per_m2": 2.43, "asymmetry": 0.56, "isotope": "17O", "quadrupole_coupling_size_MHz": 1.51, "highest_NQR_line_MHz": 0.428}, "O10": {"Vzz_1e21_V_per_m2": 2.89, "asymmetry": 0.7, "isotope": "17O", "quadrupole_coupling_size_MHz": 1.79, "highest_NQR_line_MHz": 0.497}}}, "structure": {"cell": {"a": 16.776, "b": 5.578, "c": 9.688, "beta": 125.5}, "sites": [["La", "4c", 0.1691, 0, 0.3373], ["Nb", "4c", 0.0755, 0.501, 0.4109], ["Nb", "4c", 0.0844, 1.0042, 0.9174], ["Nb", "4c", 0.2479, 1.0007, 0.762], ["O", "2a", 0, 0.9838, 0], ["O", "2b", 0, 0.4761, 0.5], ["O", "4c", 0.0092, 0.2203, 0.2527], ["O", "4c", 0.009, 0.7403, 0.249], ["O", "4c", 0.164, 0.7403, 0.0972], ["O", "4c", 0.1659, 0.2214, 0.0984], ["O", "4c", 0.1662, 0.978, 0.8364], ["O", "4c", 0.1734, 0.2219, 0.5761], ["O", "4c", 0.1736, 0.7238, 0.5767], ["O", "4c", 0.1751, 0.4663, 0.3512]], "relaxed_in": "r²SCAN", "starting_structure": "a calculated one from the Alexandria database"}, "ground_state": {"method": "r²SCAN", "program": "dft", "energy_above_hull_meV_per_atom": 25, "magnetic_order": "none"}, "notes_on_the_results": {"notes": ["By Löwdin's projections, Nb1's d orbitals hold 2.99 electrons, and dxy + dx²−y² − (dxz + dyz)/2 − dz² is 0.00, with z along the axis of Vzz; Nb2's d orbitals hold 2.96 electrons, and dxy + dx²−y² − (dxz + dyz)/2 − dz² is +0.06, with z along the axis of Vzz; Nb3's d orbitals hold 2.99 electrons, and dxy + dx²−y² − (dxz + dyz)/2 − dz² is −0.03, with z along the axis of Vzz. These counts move charge from anions to cations, so they compare only between sites with like neighbours, and to about 0.03 electron. A positive imbalance makes Vzz more positive, but uneven p orbitals, which aren't counted, often outweigh it.", "Where the asymmetry is near 1, Vzz's sign and axis say little.", "The remaining notes are on the crystal's structure and ground state.", "The crystal lies 25 meV per atom above another structure of this formula, one from Alexandria in space group P2_1/m."]}, "run_times": {"this_property": ["r²SCAN single point with electric field gradients (26 atoms, 120 k-points): 24 s on 16 vCPUs (AMD EPYC).", "r²SCAN single point (26 atoms, 120 k-points): 31 s on 16 vCPUs (AMD EPYC).", "Together these used 15 vCPU-minutes."]}}